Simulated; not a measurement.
{"fragment": "CH3CCH", "formula": "C3H4", "face": "Ir(111)", "about": "Part of a network of reactions for the thermal atomic layer deposition of Ir on itself. The slab was cut from the crystal at rev-vdW-DF2's lattice (a = 3.859 Å), and is 11.1 Å thick, with its lowest 67% of atoms held. In rev-vdW-DF2's tests of this slab with Cl, CO and an adatom, a finer k-mesh than the energies' moved an energy of adsorption by up to 0.02 eV (1.0%), a wider cell (where the site was the same) by 0.05 eV (2.3%), and more held layers by 0.06 eV (2.9%), where the percentages are of those energies' mean size.", "method": "Plane-wave PAW DFT. rev-vdW-DF2 made the structures and vibrations, from starts that learned potentials proposed, and r²SCAN+rVV10, optB88-vdW and RPBE are single points on those structures. optB88-vdW is close kin to rev-vdW-DF2, so their agreement shows little, and RPBE has no dispersion, so it binds large fragments too weakly. A star marks what is adsorbed. Each fragment is alone in its cell on a clean face, where a film that grows is crowded and rough. Energies are electronic, with no zero-point energy unless they say so. The slab is Ir96, with its lowest 64 atoms held, in a cell of 1.03 nm² by 27.5 Å, with a dipole correction. Its k-mesh is 2×2 shifted for structures and 3×3 shifted for energies, which are extrapolated from a Gaussian smearing of 0.2 eV. Each energy had a search for lower electronic states. rev-vdW-DF2's also tested for a magnet, and the other methods have spin only where it found one. Free molecules and solids were relaxed in rev-vdW-DF2 too, in cells and meshes of their own, and each method has one cutoff for them and the slab. Atoms count as bonded within 1.22 times the sum of their covalent radii plus 0.1 Å, and hollows of different stacking aren't told apart. Wavenumbers are with the slab held still, so by the reduced mass the stretch of a bond to one of its atoms is too low, by up to about half where that atom is much the lighter.", "search": "The learned potential PET-MAD relaxed 112 starts, which were made by docking it at random sites. It then tried 64 changes to the lowest. Another learned potential relaxed 144 more starts. DFT relaxed 3 of the proposed structures.", "known_errors": ["Against 9 binding energies of H, O and small molecules on Ru, Rh and Ir, derived from measurements, the mean absolute error was 0.33 eV (29% of the mean size) in rev-vdW-DF2, 0.49 (43%) in r²SCAN+rVV10, 0.33 (29%) in optB88-vdW and 0.29 (25%) in RPBE. In rev-vdW-DF2, all of them were too strong. RPBE's error is mostly that of NH₃ and two alkanes, which it binds too weakly or not at all. In rev-vdW-DF2, 7 differences between them of over 0.2 eV (0.61 on average) were 25% off, and 100% had the right sign. So rev-vdW-DF2 missed our pass mark (0.2 eV and 25%, with differences under 50% off and 85% right in sign). Trends between faces are barely tested. No measured case had a halogen, a precursor or a large ligand, or was on Mo or a compound.", "A random 75 early fragments were searched again, about three times as hard and from another seed. In rev-vdW-DF2 that found a state over 0.1 eV lower (3% of a mean formation energy) in 6 of them, by at most 0.8 eV. The larger ones among them had had about 50 to 65 starts on PET-MAD, where later ones have 112."], "adsorption_energy_eV": {"reaction": "CH3CCH(g) → CH3CCH*", "rev-vdW-DF2": -3.05, "r²SCAN+rVV10": -3.38, "optB88-vdW": -2.91, "RPBE": -2.09, "range": "1.29 eV, 45% of their mean size (0.47 eV without RPBE)", "signs": "agree"}, "formation_energy_eV": {"reaction": "3 CH4(g) → CH3CCH* + 4 H2(g)", "rev-vdW-DF2": 1.79, "r²SCAN+rVV10": 1.92, "optB88-vdW": 1.86, "RPBE": 2.88, "range": "1.09 eV, 52% of their mean size (0.13 eV without RPBE)", "signs": "agree"}, "desorption": {"about": "Whole, by detailed balance with an ideal gas, assuming that every collision sticks with no barrier, on 15 sites a nm². It may react sooner. The adsorbate's atoms vibrate harmonically on a rigid slab, with imaginary modes and those under 50 cm⁻¹ raised to that, which understates the entropy of what is loosely bound.", "°C": [200, 300, 400], "rev-vdW-DF2_zero_point_change_on_adsorbing_eV": 0.07, "free_energy_of_adsorption_at_10_Pa_eV": {"rev-vdW-DF2": [-1.71, -1.44, -1.17], "r²SCAN+rVV10": [-2.05, -1.78, -1.51], "optB88-vdW": [-1.57, -1.3, -1.03], "RPBE": [-0.75, -0.48, -0.21]}, "log10_rate_constant_per_s": {"rev-vdW-DF2": [-14.1, -8.6, -4.8], "r²SCAN+rVV10": [-17.7, -11.6, -7.3], "optB88-vdW": [-12.6, -7.4, -3.7], "RPBE": [-3.9, -0.2, 2.4], "range": [13.8, 11.4, 9.7], "range_without_RPBE": [5.1, 4.2, 3.6]}}, "in_rev-vdW-DF2": {"bonded": "C to 2 Ir (×2)", "bonds_to_the_slab_Å": {"C1–Ir(s)": [2.03, 2.19], "C3–Ir(s)": [2.04, 2.24]}, "own_bonds_Å": {"C1–H2": 1.1, "C1–C3": 1.41, "C3–C4": 1.5, "C4–H5": 1.1, "C4–H6": 1.1, "C4–H7": 1.1}, "bader_charge_e": -0.23, "bader_charges_e": {"C1": -0.23, "H2": 0.07, "C3": -0.19, "C4": 0.04, "H5": 0.04, "H6": 0.02, "H7": 0.02}, "work_function_eV": {"clean": 5.75, "with_it": 5.08}, "d_band_centre_of_the_bonded_atoms_when_clean_eV": -2.13, "largest_move_of_a_slab_atom_Å": 0.14, "wavenumbers_cm-1": "110 153 172 268 301 377 452 643 795 923 972 1009 1114 1309 1340 1404 1413 2918 2983 2996 3015", "structure_Å": "C1 0.00 0.00 1.69; H2 -0.63 0.32 2.53; C3 1.41 -0.02 1.74; C4 2.21 0.33 2.96; H5 2.32 -0.58 3.58; H6 3.23 0.68 2.71; H7 1.71 1.10 3.56; Ir(s) -0.71 -1.00 0.08; Ir(s) 0.70 1.38 0.14; Ir(s) 2.11 -1.01 0.10"}, "run_times": ["a search for a fragment's poses with the learned potential PET-MAD (103 atoms): 724 s on 16 vCPUs (AMD EPYC).", "relaxations with a learned potential, and not DFT (103 atoms): 7 s on one shared H100.", "rev-vdW-DF2 relaxation of a slab, 4 runs (96 to 103 atoms): 58 to 423 s each on 16 vCPUs (AMD EPYC).", "rev-vdW-DF2 single point on a slab, with a search for lower electronic states, 3 runs (96 to 103 atoms): 30 to 540 s each on 16 vCPUs (AMD EPYC).", "r²SCAN+rVV10 single point on a slab, with a search for lower electronic states, 2 runs (96 to 103 atoms): 206 to 294 s each on 16 vCPUs (AMD EPYC).", "optB88-vdW single point on a slab, with a search for lower electronic states, 2 runs (96 to 103 atoms): 52 to 69 s each on 16 vCPUs (AMD EPYC).", "RPBE single point on a slab, with a search for lower electronic states, 2 runs (96 to 103 atoms): 39 to 90 s each on 16 vCPUs (AMD EPYC).", "rev-vdW-DF2 force constants of an adsorbate by finite differences in the DFT code, 2 runs (103 atoms): 664 to 820 s each on 16 vCPUs (AMD EPYC)."]}